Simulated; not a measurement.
{"formula": "RbVS2", "space_group": "C2/c", "property": "relaxed structure and formation energy", "method": {"name": "r²SCAN+rVV10", "program": "dft", "known_error": "On compounds with a large volume per atom in our tests, it missed measured formation enthalpies by 0.06 eV per atom and volumes by 1.7% on average. Its competing phases and elements may have used any of our builds. Put on one zero, their energies agreed within 0.13 meV per atom in nine of ten, but about one magnetic run in fifty ended in another state."}, "notes": ["A learned potential took the relaxation's first steps, and DFT finished it. No distortion of lower symmetry was looked for, except any that an order of spins or orbitals brings, so the crystal may be unstable against one.", "The hull is built from a list of measured and predicted phases of these elements, in the same method. Most of those were relaxed by a learned potential and then loosely by DFT, which in a few left the potential's cell as it was.", "In our tests the cohesive energies of 22 transition metals missed by 0.4 eV per atom on average, and a compound carries its elements' errors in proportion.", "A label such as V1 counts that element's sites, in the structure's order.", "The formation energy is relative to bcc Rb, bcc V and orthorhombic S₈.", "Its gap is called direct or indirect in the zone of the magnetic cell, which is twice as large as the crystal's primitive cell and folds its bands.", "Without a U, the gap in r²SCAN+rVV10 of a compound with moments on an open d shell can be several times too narrow.", "r²SCAN+rVV10 can choose the wrong magnetic order, or give one to a crystal that really has none."], "structure": {"cell": {"a": 13.085, "b": 5.701, "c": 13.348, "beta": 118.95}, "sites": [["Rb", "8f", 0.1817, 0.1126, 0.1025], ["V", "4e", 0, 0.3597, 0.25], ["V", "4e", 0, 0.8737, 0.25], ["S", "8f", 0.0365, 0.379, 0.643], ["S", "8f", 0.1524, 0.1133, 0.3508]], "relaxed_in": "r²SCAN+rVV10", "before_relaxation": {"source": "a guess, made by putting other elements into another crystal's structure, and relaxing or resizing it with learned potentials", "space_group": "Fddd", "origin_choice": 2, "cell": {"a": 5.572, "b": 13.625, "c": 24.015}, "sites": [["Rb", "16g", 0.125, 0.125, 0.3011], ["V", "8a", 0.125, 0.125, 0.125], ["V", "8b", 0.125, 0.125, 0.625], ["S", "32h", 0.1226, 0.2815, 0.4257]]}}, "values": {"formation_energy_eV_per_atom": -1.31, "energy_above_hull_meV_per_atom": 73, "cohesive_energy_eV_per_atom": 4.29, "band_gap_eV": 0.64, "gap_is_direct": true, "least_direct_gap_eV": 0.64, "density_g_per_cm3": 3.06, "volume_Å3_per_atom": 27.23, "magnetic_order": "antiferromagnetic", "kind_of_order_is_decided_in_this_method": true, "net_moment_μB_per_formula_unit": 0.0, "dimensions_of_bonding": 3, "is_polar": false, "nearest_neighbours_Å": {"V–S": 2.24, "Rb–S": 3.44}, "neighbours": {"Rb": "8 S at 3.44 to 3.65 Å", "V1": "4 S at 2.27 Å and 2 V at 2.77 and 2.93 Å [VS₄ tetrahedron, angles 98 to 115°]", "V2": "4 S (2 at 2.24 and 2 at 2.25 Å) and 2 V at 2.77 and 2.93 Å [VS₄ tetrahedron, angles 100 to 114°]", "S1": "2 V at 2.24 and 2.27 Å (81° apart) and 4 Rb at 3.48 to 3.65 Å", "S2": "2 V at 2.25 and 2.27 Å (76° apart) and 4 Rb at 3.44 to 3.52 Å"}, "shortest_distances_of_other_pairs_Å": {"Rb–V": 3.92}, "lowest_mixture_of_other_formulas": [{"formula": "Rb3VS4", "space_group": "Pnma", "share_of_atoms": 0.667, "formation_energy_eV_per_atom": -1.405, "structure_is_from": "the Materials Project"}, {"formula": "VS", "space_group": "P6_3/mmc", "share_of_atoms": 0.333, "formation_energy_eV_per_atom": -1.338, "structure_is_from": "the Materials Project"}], "energy_above_that_mixture_meV_per_atom": 73}, "notes_on_the_results": {"notes": ["The crystal's relaxation began in space group Fddd with 16 atoms in the primitive cell, and didn't keep that symmetry.", "Through its 4 S, each V shares edges with 2 V. That count leaves out Rb.", "Another structure of this formula, one built by analogy with a form of RbVSe₂, in space group Fddd, is level with the crystal, and has nearly the same volume."]}, "run_times": {"relaxation_and_ground_state": ["The learned potential PET-OMat, first guess at the structure, which DFT may not use (16 atoms): 12 s on 4 vCPUs (AMD EPYC).", "r²SCAN+rVV10 single point, 4 runs (16 atoms): from 9 s (40 k-points, light settings) to 45 s (20 k-points, spin-polarised) on 4 vCPUs (Intel Xeon), summing to 95 s.", "r²SCAN+rVV10 single point, 26 runs: from 5 s (16 atoms, 120 k-points) to 72 s (32 atoms, 60 k-points, spin-polarised) on 16 vCPUs, summing to 7.3 min.", "r²SCAN+rVV10 relaxation, 7 runs: from 8 s (16 atoms, 48 k-points, 6 steps) to 81 s (16 atoms, 120 k-points, spin-polarised, 7 steps) on 16 vCPUs, summing to 5.2 min.", "r²SCAN+rVV10 single point, 2 runs (16 atoms, 80 k-points, spin-polarised, light settings): 45 to 70 s each on 16 vCPUs (Intel Xeon).", "r²SCAN+rVV10 single point (16 atoms, 20 k-points, spin-polarised): 2.0 min on 4 vCPUs (Intel Xeon).", "r²SCAN+rVV10 single point with band energies, 2 runs (32 atoms, 60 k-points, spin-polarised): 2.3 min (bands at 101 k-points) and 2.5 min (bands at 31 k-points) on 16 vCPUs (Intel Xeon).", "Together these used 5.4 vCPU-hours."]}}